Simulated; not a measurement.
{"formula": "TaRh3Zn2", "space_group": "Cmmm", "property": "relaxed structure and formation energy", "method": {"name": "r²SCAN", "program": "dft", "known_error": "On alloys and other crystals with few anions or none in our tests, it missed measured formation enthalpies by 0.05 eV per atom and volumes by 1.5% on average. Its competing phases and elements may have used any of our builds. Put on one zero, their energies agreed within 0.13 meV per atom in nine of ten, but about one magnetic run in fifty ended in another state."}, "notes": ["A learned potential took the relaxation's first steps, and DFT finished it. No distortion of lower symmetry was looked for, except any that an order of spins or orbitals brings, so the crystal may be unstable against one.", "The values with spin–orbit coupling rest on a further run, with no atom moved. All the others leave it out.", "The hull is built from a list of measured and predicted phases of these elements, in the same method. Most of those were relaxed by a learned potential and then loosely by DFT, which in a few left the potential's cell as it was.", "In our tests the cohesive energies of 22 transition metals missed by 0.4 eV per atom on average, and a compound carries its elements' errors in proportion.", "The states at the Fermi level are averaged over about 0.1 eV.", "A label such as Rh1 counts that element's sites, in the structure's order.", "The formation energy is relative to bcc Ta, fcc Rh and hcp Zn.", "Our list of phases has no other structure of this formula, so none was compared."], "values": {"formation_energy_eV_per_atom": -0.635, "energy_above_hull_meV_per_atom": 7, "cohesive_energy_eV_per_atom": 5.17, "band_gap_eV": 0.0, "states_at_fermi_level_per_eV_per_atom": 0.29, "unenhanced_sommerfeld_coefficient_mJ_per_K2_per_mol_of_atoms": 0.69, "density_g_per_cm3": 12.11, "volume_Å3_per_atom": 14.18, "magnetic_order": "none", "formation_energy_with_spin_orbit_eV_per_atom": -0.636, "band_gap_with_spin_orbit_eV": 0.0, "states_at_fermi_level_with_spin_orbit_per_eV_per_atom": 0.29, "dimensions_of_bonding": 3, "is_polar": false, "nearest_neighbours_Å": {"Ta–Rh": 2.59, "Rh–Zn": 2.6}, "neighbours": {"Ta": "8 Rh (2 at 2.59, 4 at 2.64 and 2 at 2.71 Å), 4 Zn (2 at 2.99 and 2 at 3.02 Å) and 2 Ta at 3.22 Å", "Rh1": "2 Ta at 2.59 Å, 6 Zn (2 at 2.61, 2 at 2.64 and 2 at 2.67 Å) and 6 Rh (1 at 2.90, 4 at 3.08 and 1 at 3.12 Å)", "Rh2": "5 Zn (1 at 2.60, 3 at 2.65 and 1 at 2.66 Å), 3 Ta (2 at 2.64 and 1 at 2.71 Å) and 6 Rh at 2.99 to 3.08 Å", "Zn1": "8 Rh (4 at 2.65 and 4 at 2.67 Å), 4 Ta at 2.99 Å and 2 Zn at 3.01 Å", "Zn2": "8 Rh (4 at 2.61 and 4 at 2.66 Å) and 6 Zn (2 at 3.01 and 4 at 3.09 Å)", "Zn3": "8 Rh (2 at 2.60, 2 at 2.64 and 4 at 2.65 Å), 2 Ta at 3.02 Å and 4 Zn (2 at 3.02 and 2 at 3.09 Å)"}, "lowest_mixture_of_other_formulas": [{"formula": "TaRh4Zn3", "space_group": "P4/mmm", "share_of_atoms": 0.667, "formation_energy_eV_per_atom": -0.637, "structure_is_from": "Alexandria"}, {"formula": "TaRh2Zn", "space_group": "I4/mmm", "share_of_atoms": 0.333, "formation_energy_eV_per_atom": -0.652, "structure_is_from": "OQMD"}], "energy_above_that_mixture_meV_per_atom": 7}, "structure": {"cell": {"a": 4.342, "b": 13.01, "c": 6.024}, "sites": [["Ta", "4i", 0, 0.1586, 0], ["Rh", "4k", 0, 0, 0.2591], ["Rh", "8n", 0, 0.3318, 0.2484], ["Zn", "2b", 0.5, 0, 0], ["Zn", "2c", 0.5, 0, 0.5], ["Zn", "4j", 0, 0.1694, 0.5]], "relaxed_in": "r²SCAN", "before_relaxation": {"source": "a calculated one from the Alexandria database", "space_group": "Cmmm", "cell": {"a": 4.398, "b": 13.18, "c": 6.056}, "sites": [["Ta", "4i", 0, 0.1591, 0], ["Rh", "4k", 0, 0, 0.2581], ["Rh", "8n", 0, 0.3315, 0.2477], ["Zn", "2b", 0.5, 0, 0], ["Zn", "2c", 0.5, 0, 0.5], ["Zn", "4j", 0, 0.1691, 0.5]]}}, "notes_on_the_results": {"notes": ["The relaxed crystal is itself among the listed phases, one from Alexandria.", "No lower state came from starting with parallel spins.", "It has no gap, as the valence and conduction bands overlap, by at least 0.42 eV.", "With spin–orbit coupling it has no gap, as the valence and conduction bands overlap by at least 0.37 eV. Without it there is none, as they overlap by at least 0.42 eV. The two overlaps come from different k-points, so a change in them needn't all be the coupling's."]}, "run_times": {"relaxation_and_ground_state": ["The learned potential PET-MAD, first guess at the structure, which DFT may not use (12 atoms): 13 s on 4 vCPUs (AMD EPYC).", "r²SCAN single point, 4 runs (12 atoms): from 12 s (192 k-points, light settings) to 25 s (192 k-points, spin-polarised, light settings) on 4 vCPUs (AMD EPYC), summing to 71 s.", "r²SCAN single point (12 atoms, 540 k-points): 14 s on 16 vCPUs (AMD EPYC).", "r²SCAN relaxation (12 atoms, 216 k-points, 5 steps): 11 s on 16 vCPUs (AMD EPYC).", "r²SCAN single point with band energies, 2 runs (12 atoms, 270 k-points): 13 s (bands at 238 k-points) and 27 s (bands at 732 k-points) on 16 vCPUs (AMD EPYC).", "r²SCAN single point with band energies, 2 runs (12 atoms, 270 k-points): 23 s (bands at 31 k-points) and 25 s (bands at 45 k-points) on 4 vCPUs (AMD EPYC).", "r²SCAN single point with density of states (12 atoms, 144 k-points, 1,152-point k-mesh for the density of states): 15 s on 16 vCPUs (AMD EPYC).", "r²SCAN+SOC single point with density of states (12 atoms, 144 k-points, 1,152-point k-mesh for the density of states): 39 s on 16 vCPUs (AMD EPYC).", "r²SCAN+SOC single point with band energies (12 atoms, 144 k-points, bands at 12 k-points): 15 s on 16 vCPUs (AMD EPYC).", "Together these used 45 vCPU-minutes."]}}